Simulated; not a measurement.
{"formula": "RhGeS3", "space_group": "C2/m", "property": "Bader charges", "method": {"name": "r²SCAN+rVV10, with Bader's analysis of the density", "program": "our DFT code", "known_error": "In our tests on over 100 crystals, our DFT code's and VASP's mean charges of an element differed by 0.01 e in the median, and by about 0.3 e at most, in perchlorates, where our DFT code's match a calculation with all the electrons."}, "notes": ["Sites are numbered by element in the order of the structure's list, and are given only where an element's atoms differ by 0.05 e or more.", "A Bader charge is not an oxidation state: in a salt it's usually smaller, and in an alloy it also counts how the atoms share the space.", "Our own script averages the atoms' charges, and gives any maximum of the density on a bond between two like atoms of a non-metal or metalloid to those atoms."], "caution": "The crystal's structure or ground state is in some doubt; see the notes after the results.", "structure": {"cell": {"a": 11.895, "b": 3.491, "c": 9.657, "beta": 92.79}, "sites": [["Rh", "4i", 0.1132, 0, 0.4483], ["Ge", "4i", 0.4101, 0, 0.2085], ["S", "4i", 0.1407, 0, 0.9246], ["S", "4i", 0.3221, 0, 0.408], ["S", "4i", 0.4121, 0, 0.7151]], "relaxed_in": "r²SCAN+rVV10", "starting_structure": "a calculated one from the Alexandria database"}, "values": {"mean_charges_e": {"Rh": 0.46, "Ge": 1.37, "S": -0.61}, "charges_of_unlike_sites_e": {"S1": -0.71, "S2": -0.56, "S3": -0.57}, "mean_basin_volumes_Å3": {"Rh": 15.8, "Ge": 13.0, "S": 23.8}}, "ground_state": {"method": "r²SCAN+rVV10", "program": "our DFT code", "energy_above_hull_meV_per_atom": 100, "magnetic_order": "none"}, "notes_on_the_results": {"notes": ["The remaining notes are on the crystal's structure and ground state.", "In r²SCAN+rVV10, a gap as narrow as this crystal's is often half the real one, or less."]}, "run_times": {"this_property": ["Our DFT code, r²SCAN+rVV10 single point with Bader charges (10 atoms, 192 k-points): 52 s on 4 vCPUs (Intel Xeon)."]}}